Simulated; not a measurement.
{"step": "cyclo[C(CCH2)CCHCHCH]* → cyclo[C(CCH)CCHCHCH]* + H*", "face": "NiAl(110)", "about": "Part of a network of reactions for the thermal atomic layer deposition of NiAl on itself. The slab was cut from the crystal at rev-vdW-DF2's lattice (a = 2.881 Å), and is 6.2 Å thick, with its lowest 50% of atoms held and Al and Ni outermost. In rev-vdW-DF2 it had the lowest surface energy of 8 endings of 5 low-index faces that aren't polar, each in its smallest cell, at chemical potentials midway between those of the film's equilibria with its two neighbouring solids. In rev-vdW-DF2's tests of this slab with Cl, CO and an adatom, a finer k-mesh than the energies' moved an energy of adsorption by up to 0.02 eV (1.2%), a wider cell (where the site was the same) by 0.01 eV (1.1%), and more held layers by 0.04 eV (2.9%), where the percentages are of those energies' mean size.", "method": "Plane-wave PAW DFT in our DFT code. rev-vdW-DF2 made the structures and vibrations, from starts that learned potentials proposed, and r²SCAN+rVV10, optB88-vdW and RPBE are single points on those structures. optB88-vdW is close kin to rev-vdW-DF2, so their agreement shows little, and RPBE has no dispersion, so it binds large fragments too weakly. A star marks what is adsorbed. Each fragment is alone in its cell on a clean face, where a film that grows is crowded and rough. Energies are electronic, with no zero-point energy unless they say so. The slab is Al32Ni32, with its lowest 32 atoms held, in a cell of 0.94 nm² by 22.5 Å, with a dipole correction. Its k-mesh is 2×2 shifted for structures and 3×3 for energies, which are extrapolated from a Gaussian smearing of 0.2 eV. Each energy had a search for lower electronic states. rev-vdW-DF2's also tested for a magnet, and the other methods have spin only where it found one. Wavenumbers are with the slab held still, so by the reduced mass the stretch of a bond to one of its atoms is too low, by up to about half where that atom is much the lighter. Reactants and products are each at their lowest found, and apart, from runs that aren't among those timed here. Atoms count as bonded within 1.22 times the sum of their covalent radii plus 0.1 Å, and hollows of different stacking aren't told apart.", "search": "The learned potential PET-MAD began 18 scans and 40 guesses with the bonds half made, and refined the lowest, which it also tried at 24 other places. Another learned potential climbed from 32 copies of the lowest tops. DFT tried 3 of the lowest paths, and a lower one may exist. Moves between sites and conformers are taken to be faster than the step. One calculator jumped between all these structures, which is the likely cause of any warning on its trajectory's energy.", "known_errors": ["Against 15 barriers of small molecules on Ru, Rh, Ir and NiAl, derived from measurements (three are those of functionals that match molecular beams, one of them RPBE), the mean absolute error was 0.41 eV (46% of the mean size) in rev-vdW-DF2, 0.50 (55%) in r²SCAN+rVV10, 0.35 (39%) in optB88-vdW and 0.16 (18%) in RPBE. On average rev-vdW-DF2 put the 7 from the gas 0.56 eV (77%) too low, the 5 splittings on the surface 0.29 eV (31%) too low and the 3 recombinations 0.28 eV (22%) too high. In rev-vdW-DF2, 29 differences between them of over 0.2 eV (0.87 on average) were 58% off, and 86% had the right sign. So rev-vdW-DF2 missed our pass mark (0.2 eV and 25%, with differences under 50% off and 85% right in sign). RPBE met it. Trends between faces are barely tested. No measured case had a halogen, a precursor or a large ligand, or was on Mo or a silicide.", "A random 162 steps were searched again on PET-MAD alone, about three times as hard and from another seed. In rev-vdW-DF2 its top was over 0.1 eV lower (about 14% of a typical barrier) in 24, and that much higher in 11. Only 10 of the lower ones were converged saddles that lead to the products, and those were at most 0.5 eV lower.", "As a test of the program alone, VASP made r²SCAN+rVV10 single points on the same structures for 1099 steps of smaller fragments without spin. Its barriers differed from our DFT code's by a mean 0.004 eV (0.6% of their mean size), and by at most 0.03."], "outcome": "The top is a saddle that was converged on DFT's forces, with a negative curvature along its mode. DFT relaxations from its two sides gave the structures before and after it. Those could stop at 0.05 eV/Å, so either may be a shelf and no true minimum.", "top_above_the_reactants_eV": {"rev-vdW-DF2": 1.01, "r²SCAN+rVV10": 1.03, "optB88-vdW": 1.03, "RPBE": 0.89, "range": "0.14 eV, 14% of their mean size (0.02 eV without RPBE)"}, "reaction_energy_eV": {"rev-vdW-DF2": 0.31, "r²SCAN+rVV10": 0.16, "optB88-vdW": 0.37, "RPBE": 0.18, "range": "0.21 eV, 82% of their mean size (0.21 eV without RPBE)", "signs": "agree"}, "rates": {"about": "By transition-state theory, at kT/h over the highest in free energy of the top and the two sides, with no tunnelling, diffusion or count of equivalent paths. Where two fragments meet, a constant is per site, and is to be multiplied by both coverages. The adsorbate's atoms vibrate harmonically on a rigid slab, with imaginary modes and those under 50 cm⁻¹ raised to that, which understates the entropy of what is loosely bound.", "°C": [200, 300, 400], "forward": {"rev-vdW-DF2_zero_point_change_to_the_top_eV": -0.15, "rev-vdW-DF2_prefactor_over_the_top_at_300_°C_per_s": "1.5e+13", "log10_rate_constant_per_s": {"rev-vdW-DF2": [3.9, 5.6, 6.8], "r²SCAN+rVV10": [3.8, 5.5, 6.7], "optB88-vdW": [3.8, 5.5, 6.7], "RPBE": [5.3, 6.7, 7.7], "range": [1.5, 1.2, 1.0], "range_without_RPBE": [0.1, 0.1, 0.1]}}, "backward": {"rev-vdW-DF2_zero_point_change_to_the_top_eV": 0.0, "rev-vdW-DF2_prefactor_over_the_top_at_300_°C_per_s": "7.9e+12", "log10_rate_constant_per_s": {"rev-vdW-DF2": [5.3, 6.7, 7.6], "r²SCAN+rVV10": [3.6, 5.3, 6.4], "optB88-vdW": [5.8, 7.1, 8.0], "RPBE": [5.3, 6.7, 7.6], "range": [2.2, 1.8, 1.6], "range_without_RPBE": [2.2, 1.8, 1.6]}}}, "in_rev-vdW-DF2": {"apart": {"cyclo[C(CCH2)CCHCHCH]*": "C to 1 Ni (×3); C to 1 Al and 1 Ni; C to 1 Al and 2 Ni", "cyclo[C(CCH)CCHCHCH]*": "C to 1 Al and 2 Ni (×2); C to 1 Al; C to 2 Al and 1 Ni", "H*": "H to 1 Al and 2 Ni"}, "along_the_path": {"before": {"eV_against_the_top_on_the_structures_mesh": -0.8, "parting_C1–H2_Å": 1.1, "bonded": "C to 1 Ni; C to 1 Al and 2 Ni; C to 1 Al; C to 2 Al and 1 Ni"}, "top": {"eV_against_the_top_on_the_structures_mesh": 0.0, "parting_C1–H2_Å": 1.66, "bonded": "C to 1 Al and 1 Ni (×2); H to 1 Ni; C to 1 Al; C to 2 Al and 1 Ni"}, "after": {"eV_against_the_top_on_the_structures_mesh": -0.65, "parting_C1–H2_Å": 2.99, "bonded": "C to 1 Al and 2 Ni; H to 1 Al and 2 Ni; C to 1 Al and 1 Ni; C to 1 Al; C to 2 Al and 1 Ni"}}, "at_the_top": {"bonds_to_the_slab_Å": {"C1–Al(s)": [2.06], "C1–Ni(s)": [2.08], "H2–Ni(s)": [1.5], "C4–Ni(s)": [1.94], "C4–Al(s)": [2.13], "C5–Al(s)": [2.23], "C6–Al(s)": [2.01, 2.49], "C6–Ni(s)": [2.14]}, "own_bonds_Å": {"C1–C4": 1.43, "C4–C5": 1.43, "C5–C6": 1.5, "C6–C7": 1.42, "C7–C9": 1.43, "C5–C11": 1.43, "C9–C11": 1.39}, "bader_charge_e": -2.26, "bader_charges_e": {"C1": -0.67, "C4": -0.52, "C5": -0.22, "C6": -0.79, "C7": -0.06, "C9": -0.03, "C11": -0.04}, "work_function_eV": {"clean": 4.89, "with_it": 4.42}, "d_band_centre_of_the_bonded_atoms_when_clean_eV": -1.53, "largest_move_of_a_slab_atom_Å": 0.32, "wavenumbers_cm-1": "774i 67 109 190 212 235 279 292 364 419 498 551 573 621 698 737 789 810 878 889 918 1027 1042 1083 1121 1148 1202 1299 1326 1413 1444 1847 2928 3103 3114 3125", "structure_Å": "C1 0.00 0.00 1.49; H2 1.26 1.08 1.47; H3 -0.12 0.32 2.54; C4 0.41 -1.35 1.25; C5 1.29 -2.21 1.98; C6 1.47 -3.63 1.54; C7 2.34 -4.20 2.50; H8 2.58 -5.26 2.58; C9 2.73 -3.20 3.45; H10 3.41 -3.36 4.28; C11 2.10 -2.00 3.14; H12 2.19 -1.07 3.69; Al(s) -1.41 0.54 0.10; Ni(s) 1.25 0.73 0.01; Al(s) 1.98 -1.84 -0.11; Ni(s) -0.70 -1.96 -0.22; Al(s) 0.18 -4.26 0.12; Ni(s) 2.78 -4.16 -0.06"}}, "run_times": ["a search for a fragment's poses with the learned potential PET-MAD (76 atoms): 757 s on 16 vCPUs (AMD EPYC).", "a search for a step's saddles with the learned potential PET-MAD (76 atoms): 962 s on 16 vCPUs (AMD EPYC).", "rev-vdW-DF2 search for a saddle and its ends in our DFT code, with the learned potential PET-MAD choosing the steps (76 atoms): 403 s on 16 vCPUs (AMD EPYC).", "rev-vdW-DF2 relaxation of a slab in our DFT code (64 atoms): 23 s on 16 vCPUs (AMD EPYC).", "rev-vdW-DF2 single point on a slab in our DFT code, with a search for lower electronic states, 3 runs (64 to 76 atoms): 11 to 155 s each on 16 vCPUs (AMD EPYC).", "r²SCAN+rVV10 single point on a slab in our DFT code, with a search for lower electronic states, 2 runs (64 to 76 atoms): 71 to 80 s each on 16 vCPUs (AMD EPYC).", "optB88-vdW single point on a slab in our DFT code, with a search for lower electronic states, 2 runs (64 to 76 atoms): 18 to 23 s each on 16 vCPUs (AMD EPYC).", "RPBE single point on a slab in our DFT code, with a search for lower electronic states, 2 runs (64 to 76 atoms): 17 to 35 s each on 16 vCPUs (AMD EPYC).", "searches for saddles and their ends with a learned potential, and not DFT (76 atoms): 21 s on one shared H100.", "rev-vdW-DF2 force constants of an adsorbate by finite differences in our DFT code, 2 runs (76 atoms): 385 to 407 s each on 16 vCPUs (AMD EPYC, Intel Xeon)."]}